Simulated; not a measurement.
{"formula": "W3Te2Se4", "space_group": "P-6m2", "property": "point defect", "of": {"defect": "Te vacancy"}, "method": {"name": "HSE06 supercell at one k-point, with the atoms held where r²SCAN+rVV10 left them after a search in PBEsol, and corrected for its size", "program": "VASP 6.6.1, with our DFT code for the band gap and the permittivities, and pydefect 0.10.1 for the correction", "known_error": "Seven anion vacancies' levels were 0.5 eV from measured ones on average."}, "notes": ["Charges from +2 to −2 were calculated, in a supercell of 81 atoms whose images lie 10.1 Å apart. There, at one mean-value k-point, away from Γ, VASP relaxed nine defect structures with PBEsol, and then, with r²SCAN+rVV10, the best at each charge that the defect held. A relaxation stops, often at its first step in the second functional, once it is predicted to gain under 4 meV more in the first or 8 meV in the second, and that gain is counted. One that runs out of steps may have up to 50 meV left. The size correction (after Kumagai and Oba) uses a static permittivity of 6.0 to 16.1 by axis.", "The remaining notes are on the crystal's structure and ground state.", "Without spin–orbit coupling, a narrow gap in r²SCAN+rVV10 of a compound of Sb, Te, Hg or Tl can be too wide as well as too narrow.", "With spin–orbit coupling a gap in r²SCAN+rVV10 is usually too narrow, so it needn't be nearer the real one than the gap without."], "caution": "Some of these results are doubtful; see the notes after them.", "values": {"stable_charges": null, "transition_levels": null}, "structure": {"cell": {"a": 3.373, "c": 20.91}, "sites": [["W", "1a", 0, 0, 0], ["W", "2h", "1/3", "2/3", 0.3295], ["Te", "2h", "1/3", "2/3", 0.0893], ["Se", "2g", 0, 0, 0.251], ["Se", "2g", 0, 0, 0.4079]], "relaxed_in": "r²SCAN+rVV10", "starting_structure": "a calculated one from the Alexandria database"}, "ground_state": {"method": "r²SCAN+rVV10", "program": "our DFT code", "energy_above_hull_meV_per_atom": 50, "magnetic_order": "none"}, "notes_on_the_results": {"notes": ["VASP then ran HSE06 on four of the defect's structures and on the perfect cell, with the atoms held. Those are the states that were stable in r²SCAN or might become so, and the hybrid hasn't tested any other charge. The valence-band top is the perfect cell's highest level, moved by r²SCAN's step from its k-point to the true top, and the gap of 1.1 eV is HSE06's by our DFT code. These values leave out spin–orbit coupling, which narrows the ground state's gap by 0.24 eV.", "Its levels in HSE06 aren't settled, since not every run finished soundly.", "Counting from the valence-band top, the study from r²SCAN+rVV10's energies, in the same gap, has no level in the gap.", "These further numbers aren't settled. By HSE06's own states, at +1, 0 and −1, the charge is 0 throughout the gap."]}, "run_times": {"this_property": ["Our DFT code, r²SCAN single point, 2 runs (9 atoms): 12 s (98 k-points) and 16 s (242 k-points) on 4 vCPUs (AMD EPYC).", "Our DFT code, r²SCAN single point with band energies, 2 runs (9 atoms, 98 k-points): 12 s (bands at 6 k-points) and 16 s (bands at 39 k-points) on 4 vCPUs (AMD EPYC).", "Our DFT code, HSE06 single point with band energies (9 atoms, 128 k-points, bands at 3 k-points): 1.8 min on 16 vCPUs (AMD EPYC).", "Our DFT code, r²SCAN single point with band energies (9 atoms, 162 k-points, bands at 4 k-points): 12 s on 4 vCPUs (AMD EPYC).", "Our DFT code, r²SCAN DFPT Γ-point phonons, permittivity and Born charges with their ground state (9 atoms, 242 k-points, further k-points of its own for the field's response): 75 s on 16 vCPUs (AMD EPYC).", "pydefect, finite-size charge corrections, 13 runs: 3 to 4 s each on 4 vCPUs (AMD EPYC), summing to 40 s.", "Its runs, timed or not, include those on the perfect crystal, and the semilocal search for the defect's structures."]}}